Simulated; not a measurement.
{"formula": "Ba2Au4Ge3Sb", "space_group": "P-4m2", "property": "Mössbauer parameters", "of": {"nucleus": "121Sb"}, "method": {"name": "r²SCAN", "program": "dft", "known_error": "In our tests its isomer shifts missed 16 measured ones by 0.5 mm/s on average, and its quadrupole couplings missed 83 measured ones of various elements, three of them Sb's, by 10% in the median."}, "notes": ["The parameters are for atoms at rest. Velocities are for the γ ray of 37.13 keV. The coupling is eQVzz, for the ground level's tabulated quadrupole moment Q of −543 mb (Stone, IAEA, INDC(NDS)-0833, 2021).", "The isomer shift is against InSb, from the density at the nucleus by a straight line that is fitted to the measured shifts of 16 sites. In our tests that line put InSb itself at +0.47 mm/s, and not at zero. How well it ranks similar crystals hasn't been tested.", "Spin–orbit coupling is left out, which can move the gradients at and beside Au and Sb. In our tests it moved some heavy elements' by next to nothing, and Bi's in Bi₂Se₃ by over half."], "values": {"sites": {"Sb": {"isomer_shift_mm_per_s": -1.14, "quadrupole_coupling_mm_per_s": 5.94, "Vzz_1e21_V_per_m2": -13.5, "asymmetry": 0, "Vzz_axis": "along c"}}}, "structure": {"cell": {"a": 4.688, "c": 10.833}, "sites": [["Ba", "2g", 0, 0.5, 0.241], ["Au", "1a", 0, 0, 0], ["Au", "1b", 0.5, 0.5, 0], ["Au", "2g", 0, 0.5, 0.6395], ["Ge", "1c", 0.5, 0.5, 0.5], ["Ge", "2g", 0, 0.5, 0.8791], ["Sb", "1d", 0, 0, 0.5]], "relaxed_in": "r²SCAN", "starting_structure": "a calculated one from the Alexandria database"}, "ground_state": {"method": "r²SCAN", "program": "dft", "energy_above_hull_meV_per_atom": 70, "magnetic_order": "none"}, "notes_on_the_results": {"notes": ["By Löwdin's projections, Sb's valence shell holds 1.68 s and 3.44 p electrons, of which the p orbital along the axis of Vzz holds 1.25 electrons, and the two across it 1.10 each on average. These counts move charge from anions to cations, so they compare only between sites with like neighbours, and to about 0.03 electron. In our tests an imbalance of under 0.2 electron followed the gradient poorly. In a few test crystals an s electron was worth about −19 mm/s of shift, and a p electron +1."]}, "run_times": {"this_property": ["r²SCAN single point with electric field gradients (10 atoms, 1,620 k-points): 34 s on 16 vCPUs (AMD EPYC).", "r²SCAN single point with electric field gradients (10 atoms, 768 k-points): 50 s on 4 vCPUs (AMD EPYC).", "r²SCAN single point (10 atoms, 384 k-points): 50 s on 4 vCPUs (AMD EPYC).", "Together these used 16 vCPU-minutes."]}}